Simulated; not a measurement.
{"formula": "SrMg2Ni9", "space_group": "R-3m", "property": "magnetic moments under pressure", "method": {"name": "r²SCAN, from cells of slightly less and more volume with the shape and atoms relaxed, at 0 K", "program": "dft", "known_error": "In our tests of r²SCAN on three strongly magnetic metals, the net moment's fall with pressure was within 12% of the measured one in two of them, but three times too small in YFe₂, and in 29 crystals whose d ln m/d ln V was 1 or more, another meta-GGA found no magnetic order in half, and typically differed by a factor of two in the rest."}, "notes": ["The remaining notes are on the crystal's structure and ground state.", "r²SCAN can give a metal moments that are too large, or that the real one lacks, and can choose the wrong order."], "values": {"log_moment_slope_with_log_volume": 1.49, "hydrostatic_bulk_modulus_GPa": 129}, "structure": {"cell": {"a": 4.884, "c": 23.397}, "sites": [["Sr", "3a", 0, 0, 0], ["Mg", "6c", 0, 0, 0.1444], ["Ni", "3b", 0, 0, 0.5], ["Ni", "6c", 0, 0, 0.3337], ["Ni", "18h", 0.1651, 0.8349, 0.2483]], "relaxed_in": "r²SCAN", "starting_structure": "a calculated one, made by putting other elements into a structure from the Materials Project or the Crystallography Open Database and relaxing it with the learned potential PET-OMat"}, "ground_state": {"method": "r²SCAN", "program": "dft", "energy_above_hull_meV_per_atom": 33, "magnetic_order": "ferromagnetic"}, "notes_on_the_results": {"notes": ["With 2% less and more volume (steps of 0.02 in ln V), and the shape and atoms relaxed, in the same magnetic order, the pressure changes by +2.71 and −2.47 GPa, which is a bulk modulus of 129 GPa. Each 1% of volume changes a by 0.36% and c by 0.28%.", "The integral of the spin density's size, which is 0.45 μB per atom, changes by −3.10% when squeezed and by +2.86% when stretched, so d ln m/d ln V is 1.49. The net moment changes by −0.108 and +0.093 μB per formula unit."]}, "run_times": {"this_property": ["r²SCAN relaxation in a fixed cell, 5 runs (12 atoms, 500 k-points, spin-polarised): from 15 s (1 step) to 32 s (3 steps) on 16 vCPUs (AMD EPYC), summing to 2.1 min."]}}